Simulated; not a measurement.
{"material": "amorphous SiO₂/largely crystalline HfO₂ with an oxide layer of 75% P and 25% Nd", "family": "dipole layers between amorphous silica and largely crystalline hafnia", "design": {"dopant": "P", "codopant": "Nd", "share": 25}, "added_cations_1e14_per_cm2": {"Nd": 1.81, "P": 5.44}, "method": "Learned potentials made this structure. NEP89 quenched the two films, and PET-MAD relaxed them, and then, with every mass set to 25 u, melted the middle of the stack at 5000 K, held it at 3200 K for 4.5 ps, cooled it to 1400 K in 9 ps and then to 100 K, and relaxed it. r²SCAN in our DFT code at 500 eV (PAW, Γ point, dipole correction) then relaxed it for up to 12 steps, towards 0.12 eV/Å. Atoms tagged 0 stayed where the potentials put them, and those tagged 2 moved as one body. The undoped stacks' and crystalline oxides' values were calculated beforehand in our DFT code, with the same PAW files. A threshold shift is the vacuum step of a blank, which is the same stack with a layer of HfO₂, less this stack's. The learned potential is poor for open 4f shells, so it melted La in place of Nd, and only the DFT relaxation tells the two apart. There Nd is trivalent, with its 4f electrons held in the core, so their levels are left out of the gap. In trials with P alone, no chain of bonds joined the silica to the hafnia in 3 of 16 cells. The shift of such a cell is that of two separate faces with the oxide between them, and not of a bonded gate stack.", "check_against_measurements": "This method missed its check: for six elements, differences between mean shifts were 0.32 V off, where 0.25 was allowed and predicting no change gives 0.44. That supports a large change's direction, and not its size. The other quantities are unchecked. No measured shift was compared for Nd. No measured shift was compared for P.", "limits": "There is no silicon channel, gate metal or fixed charge, and the layer was put at the interface by hand. The potentials have no explicit long-range electrostatics. PET-MAD's energies favour large dipoles more than r²SCAN's do, so it probably exaggerates differences between layers. The slab's free faces can set its gap. The melt's height is fixed by an assumed volume for each oxide, which the added thickness mostly repeats.", "note": "This is one small glass. Its step scatters from glass to glass by 0.6 to 1.2 V, depending on the layer, so only the mean of many is a prediction. A state's shares are as our DFT code divides it among the atoms, and another division would give other shares.", "caution": "Some of these results are doubtful; see the notes after them.", "zero_of_the_shifts": "The blank only adds HfO₂ to HfO₂, which should shift nothing, yet its vacuum step lies 0.26 ± 0.05 V from that of the stack with no layer, for an unknown cause. So the zero of these shifts is unsure by about that much, and those from the blank were mostly more negative than the measured ones.", "threshold_shift_of_all_cells_V": {"mean": -0.706, "standard_error": 0.099, "cells": 126, "mean_from_the_stack_with_no_layer": -0.432}, "r2SCAN": {"vacuum_step_hafnia_less_silica_eV": -3.053, "slab_gap_eV": 2.615, "highest_filled_state_shares": {"O": 0.95, "Si": 0.04, "Hf": 0.0, "P": 0.0, "Nd": 0.01}, "lowest_empty_state_shares": {"O": 0.39, "Si": 0.0, "Hf": 0.61, "P": 0.0, "Nd": 0.0}, "threshold_shift_V": 2.305, "largest_force_left_eV_per_angstrom": 0.581, "dopants": {"Nd": {"effective_coordination_number": 4.59, "oxygen_bond_angstrom": 2.327, "share_of_its_oxygens_on_Si": 0.22, "share_of_its_oxygens_on_Hf": 0.33}, "P": {"effective_coordination_number": 3.91, "oxygen_bond_angstrom": 1.538, "share_of_its_oxygens_on_Si": 0.22, "share_of_its_oxygens_on_Hf": 0.52}}, "Si_O_Si_bridges": 45, "oxygens_on_one_Si": 7, "O_O_bonds": 0}, "structure_from_the_learned_potentials": {"cell_angstrom": [10.5, 10.5, 30.0], "elements": "O Si Si O Si Si O O O O O O O O Si Si O Si O O Si O Si O O O O O O O O O Si Si Si Si O Si O O O O O O O O O Si Si Si O O Si O Si Si Si O O Si O Si O O O O O O O O Si O O O O Hf O Hf Hf O O Hf O O Hf O O O O O O O O O Hf O O O O Hf Hf O Hf Hf Hf O O Hf O Hf O O Hf Hf Hf O Hf O Hf Hf O Hf O O O O O O O O O O O O Hf O O Hf O O Hf Hf O O O O O O P O O O O P Nd O P P O Nd P O O O P O O O O O", "tags": "00111101010010011110101010000111100000111001111110000100010111100000100121211221211121122222111212121221122221222221121211111112212111122221121211111111111111111111111111", "positions_angstrom": [[3.792, 8.636, 7.695], [7.759, 6.128, 5.962], [9.81, 1.048, 9.475], [4.792, 10.154, 12.241], [0.204, 8.561, 8.98], [1.846, 7.477, 11.372], [2.529, 9.743, 5.766], [3.952, 4.964, 9.826], [0.84, 8.974, 7.569], [9.625, 7.379, 8.942], [9.82, 1.981, 8.097], [0.315, 0.647, 6.077], [1.38, 8.11, 9.95], [5.934, 2.507, 5.671], [5.158, 8.145, 8.436], [5.688, 0.987, 12.024], [8.889, 3.331, 11.432], [3.132, 1.384, 9.099], [4.993, 2.248, 12.701], [5.305, 6.587, 8.054], [2.559, 4.379, 10.628], [7.894, 6.068, 7.573], [6.468, 4.894, 13.455], [7.062, 10.428, 5.626], [6.708, 3.216, 9.768], [6.581, 5.103, 5.514], [7.075, 1.338, 7.823], [5.059, 8.904, 5.388], [7.426, 7.683, 5.553], [5.121, 8.635, 9.957], [3.234, 8.39, 11.671], [5.9, 0.958, 10.434], [7.679, 4.157, 10.72], [0.003, 4.905, 6.1], [1.467, 10.311, 6.85], [2.9, 5.617, 5.895], [6.392, 8.9, 7.693], [5.436, 4.038, 5.979], [7.248, 3.585, 13.92], [4.86, 4.735, 13.513], [8.472, 0.955, 10.508], [0.161, 3.307, 5.947], [8.515, 2.015, 5.774], [6.901, 5.042, 11.879], [0.988, 8.038, 12.592], [0.858, 4.194, 10.654], [2.771, 2.814, 9.706], [10.491, 3.075, 11.354], [6.077, 1.821, 9.053], [7.073, 1.446, 6.205], [10.377, 5.223, 7.699], [4.625, 1.343, 8.403], [3.629, 8.592, 6.059], [8.538, 5.167, 9.825], [6.535, 8.962, 6.054], [9.963, 1.967, 6.477], [4.356, 5.309, 8.318], [3.197, 2.921, 14.567], [9.2, 5.596, 5.379], [3.975, 3.425, 13.193], [3.196, 0.144, 10.22], [4.116, 9.483, 10.884], [10.033, 9.985, 9.345], [1.372, 5.433, 5.427], [4.016, 4.548, 5.308], [2.956, 5.472, 7.52], [5.168, 4.098, 7.594], [2.117, 0.875, 7.924], [0.291, 2.742, 12.979], [3.246, 7.139, 5.487], [9.157, 5.873, 8.552], [2.91, 3.681, 12.081], [4.407, 7.302, 24.692], [4.335, 3.599, 21.041], [0.91, 10.116, 24.648], [6.114, 10.03, 20.464], [2.473, 0.926, 19.262], [0.909, 3.496, 23.158], [4.41, 8.748, 23.17], [1.719, 7.05, 17.509], [6.161, 4.911, 22.676], [2.636, 4.755, 20.522], [7.98, 3.842, 21.016], [7.893, 1.696, 17.509], [4.408, 3.495, 23.16], [4.338, 5.907, 19.833], [7.771, 6.871, 16.893], [6.161, 10.161, 22.686], [0.908, 4.861, 24.633], [7.907, 10.115, 24.647], [7.911, 4.862, 24.633], [2.659, 4.91, 22.677], [7.687, 0.905, 20.541], [7.224, 6.193, 19.813], [2.889, 10.011, 20.601], [7.906, 2.058, 24.688], [1.225, 6.23, 20.433], [7.906, 7.302, 24.691], [7.251, 4.42, 16.54], [6.158, 6.158, 24.262], [8.016, 7.74, 18.77], [4.407, 2.056, 24.691], [0.909, 8.749, 23.173], [4.22, 2.245, 19.098], [8.173, 2.529, 19.399], [2.66, 2.381, 22.875], [9.659, 7.635, 22.881], [7.909, 8.749, 23.171], [9.658, 10.161, 22.691], [6.058, 4.812, 20.505], [6.158, 7.634, 22.88], [2.658, 10.162, 22.688], [9.658, 6.156, 24.263], [9.657, 0.914, 24.272], [2.658, 6.157, 24.262], [0.908, 9.25, 20.95], [9.851, 5.011, 20.443], [0.909, 2.058, 24.687], [9.468, 10.241, 20.58], [6.158, 0.91, 24.269], [9.67, 6.58, 19.149], [0.853, 7.815, 19.23], [6.125, 3.253, 19.169], [5.969, 8.441, 19.038], [0.881, 3.774, 21.061], [9.57, 3.829, 18.913], [4.57, 0.882, 20.565], [9.658, 2.382, 22.877], [4.413, 10.114, 24.644], [3.671, 8.457, 16.866], [4.41, 4.861, 24.633], [4.53, 8.938, 21.16], [9.963, 1.294, 19.454], [2.881, 8.388, 19.404], [4.452, 7.393, 18.442], [9.66, 4.91, 22.675], [6.157, 2.382, 22.876], [7.908, 3.497, 23.158], [2.659, 7.636, 22.88], [2.764, 3.591, 18.954], [7.29, 2.592, 15.574], [2.659, 0.912, 24.27], [7.879, 8.881, 20.925], [0.909, 7.302, 24.692], [5.793, 0.576, 18.291], [6.739, 6.029, 14.692], [2.29, 5.973, 11.221], [1.363, 9.49, 17.415], [2.138, 8.334, 16.713], [5.419, 6.164, 16.95], [9.204, 2.068, 14.894], [7.762, 9.642, 17.698], [8.266, 9.21, 11.742], [6.986, 0.361, 17.311], [2.24, 9.622, 13.598], [3.815, 0.544, 14.999], [10.222, 1.6, 13.87], [8.366, 0.153, 11.863], [9.703, 9.004, 19.042], [0.978, 1.372, 17.695], [6.778, 5.871, 16.286], [3.287, 2.003, 16.986], [0.832, 0.893, 14.601], [6.748, 0.505, 15.821], [3.915, 1.919, 15.578], [7.199, 0.872, 12.653], [0.327, 1.706, 10.539], [5.294, 2.584, 15.739], [9.607, 0.558, 12.83], [1.765, 8.219, 15.264]]}, "structure_after_r2SCAN": {"cell_angstrom": [10.5, 10.5, 30.0], "elements": "O Si Si O Si Si O O O O O O O O Si Si O Si O O Si O Si O O O O O O O O O Si Si Si Si O Si O O O O O O O O O Si Si Si O O Si O Si Si Si O O Si O Si O O O O O O O O Si O O O O Hf O Hf Hf O O Hf O O Hf O O O O O O O O O Hf O O O O Hf Hf O Hf Hf Hf O O Hf O Hf O O Hf Hf Hf O Hf O Hf Hf O Hf O O O O O O O O O O O O Hf O O Hf O O Hf Hf O O O O O O P O O O O P Nd O P P O Nd P O O O P O O O O O", "tags": "00111101010010011110101010000111100000111001111110000100010111100000100121211221211121122222111212121221122221222221121211111112212111122221121211111111111111111111111111", "positions_angstrom": [[3.792, 8.636, 7.695], [7.759, 6.128, 5.962], [9.834, 1.001, 9.426], [4.852, 10.011, 12.2], [0.202, 8.526, 8.966], [1.817, 7.405, 11.366], [2.529, 9.743, 5.766], [4.009, 4.916, 9.826], [0.84, 8.974, 7.569], [9.609, 7.363, 8.966], [9.82, 1.981, 8.097], [0.315, 0.647, 6.077], [1.358, 8.079, 9.964], [5.934, 2.507, 5.671], [5.158, 8.145, 8.436], [5.802, 0.79, 11.951], [9.029, 3.211, 11.367], [3.144, 1.342, 9.115], [5.162, 2.104, 12.565], [5.305, 6.587, 8.054], [2.674, 4.321, 10.696], [7.894, 6.068, 7.573], [6.777, 4.492, 13.486], [7.062, 10.428, 5.626], [6.747, 3.111, 9.8], [6.581, 5.103, 5.514], [7.075, 1.338, 7.823], [5.059, 8.904, 5.388], [7.426, 7.683, 5.553], [5.104, 8.552, 9.97], [3.205, 8.327, 11.668], [5.993, 0.782, 10.364], [7.788, 4.019, 10.692], [0.003, 4.905, 6.1], [1.467, 10.311, 6.85], [2.9, 5.617, 5.895], [6.392, 8.9, 7.693], [5.436, 4.038, 5.979], [7.562, 3.138, 13.83], [5.181, 4.406, 13.728], [8.526, 0.886, 10.482], [0.161, 3.307, 5.947], [8.515, 2.015, 5.774], [7.065, 4.824, 11.929], [0.991, 7.89, 12.634], [0.987, 4.099, 10.742], [2.865, 2.74, 9.825], [10.618, 2.931, 11.319], [6.087, 1.756, 9.054], [7.073, 1.446, 6.205], [10.377, 5.223, 7.699], [4.625, 1.343, 8.403], [3.629, 8.592, 6.059], [8.574, 5.07, 9.788], [6.535, 8.962, 6.054], [9.963, 1.967, 6.477], [4.356, 5.309, 8.318], [3.512, 2.521, 14.565], [9.2, 5.596, 5.379], [4.194, 3.232, 13.213], [3.211, 0.07, 10.191], [4.093, 9.408, 10.871], [10.018, 9.942, 9.296], [1.372, 5.433, 5.427], [4.016, 4.548, 5.308], [2.956, 5.472, 7.52], [5.168, 4.098, 7.594], [2.117, 0.875, 7.924], [0.456, 2.467, 12.902], [3.246, 7.139, 5.487], [9.157, 5.873, 8.552], [3.117, 3.735, 12.193], [4.953, 6.469, 24.586], [4.899, 2.76, 20.943], [1.455, 9.284, 24.541], [6.65, 9.323, 20.389], [3.08, -0.056, 19.037], [1.455, 2.664, 23.051], [4.955, 7.915, 23.064], [1.785, 6.636, 17.332], [6.707, 4.079, 22.569], [3.165, 3.824, 20.422], [8.495, 3.124, 20.87], [8.365, 1.059, 17.358], [4.954, 2.663, 23.053], [4.734, 5.038, 19.751], [8.353, 6.212, 16.868], [6.706, 9.328, 22.579], [1.454, 4.029, 24.526], [8.452, 9.283, 24.54], [8.457, 4.03, 24.526], [3.205, 4.077, 22.57], [8.244, 0.168, 20.432], [7.315, 5.552, 19.459], [3.422, 9.131, 20.475], [8.452, 1.225, 24.582], [1.74, 5.256, 20.206], [8.452, 6.47, 24.584], [7.783, 3.79, 16.459], [6.703, 5.325, 24.156], [8.471, 7.091, 18.698], [4.952, 1.223, 24.584], [1.455, 7.917, 23.066], [4.765, 1.374, 18.956], [8.726, 1.768, 19.236], [3.205, 1.549, 22.768], [10.205, 6.802, 22.774], [8.454, 7.916, 23.065], [10.203, 9.329, 22.584], [6.543, 4.014, 20.355], [6.703, 6.802, 22.773], [3.204, 9.33, 22.581], [10.204, 5.324, 24.156], [10.203, 0.082, 24.165], [3.204, 5.325, 24.156], [1.415, 8.42, 20.87], [10.412, 4.154, 20.388], [1.454, 1.225, 24.58], [10.023, 9.485, 20.433], [6.704, 0.078, 24.163], [9.964, 5.909, 19.5], [1.301, 6.958, 19.23], [6.637, 2.481, 19.047], [6.493, 7.893, 18.912], [1.408, 2.858, 21.001], [10.107, 3.096, 18.786], [5.066, 0.079, 20.493], [10.203, 1.55, 22.77], [4.958, 9.281, 24.538], [4.125, 7.498, 16.975], [4.955, 4.029, 24.526], [5.084, 8.095, 21.035], [10.496, 0.532, 19.299], [3.311, 7.479, 19.356], [5.099, 6.583, 18.49], [10.205, 4.077, 22.568], [6.702, 1.55, 22.77], [8.453, 2.664, 23.051], [3.205, 6.803, 22.774], [3.2, 2.613, 18.909], [7.674, 2.03, 15.402], [3.204, 0.08, 24.164], [8.425, 8.134, 20.799], [1.454, 6.47, 24.585], [6.275, -0.067, 18.146], [7.251, 5.545, 14.714], [2.337, 5.934, 11.187], [2.095, 9.034, 16.638], [2.666, 7.597, 16.475], [5.974, 5.494, 16.937], [9.588, 1.573, 14.839], [8.281, 9.032, 17.587], [8.337, 9.019, 11.513], [7.475, -0.275, 17.155], [2.515, 9.102, 13.78], [4.18, 0.106, 14.771], [10.499, 1.21, 13.677], [8.455, -0.056, 11.734], [10.287, 8.276, 18.87], [1.597, 0.614, 17.539], [7.327, 5.248, 16.254], [3.727, 1.396, 16.854], [1.172, 0.454, 14.247], [7.173, -0.118, 15.686], [4.296, 1.438, 15.418], [7.3, 0.596, 12.61], [0.421, 1.603, 10.443], [5.689, 2.043, 15.594], [9.741, 0.279, 12.661], [2.628, 7.2, 15.021]]}, "notes_on_the_results": {"known_limit": "Where our DFT code holds a lanthanide's 4f shell in the core, it uses pslibrary's PAW files with an added f projector. That projector was set by agreement with VASP, so a repeat in VASP isn't wholly independent. "}, "run_times": ["melt and quench of 2 cells with the learned potential PET-MAD, 64 runs (170 atoms): 2,519 to 5,143 s each on 4 vCPUs (AMD EPYC, Intel Xeon).", "r²SCAN relaxation in our DFT code, 127 runs (170 atoms): 147 to 1,183 s each on 16 vCPUs (AMD EPYC, Intel Xeon).", "HSE06 single point in our DFT code, 4 runs (170 atoms): 701 to 963 s each on 16 vCPUs (Intel Xeon).", "r²SCAN relaxation in our DFT code (170 atoms): 905 s on 16 vCPUs (Intel Xeon)."]}